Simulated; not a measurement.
{"material": "amorphous Si₀.₇Y₀.₃O₁.₁₃N₀.₄₈ on GaN", "family": "amorphous insulators on GaN and silicon carbide", "design": {"channel": "GaN", "host": "Si", "guest": "Y", "share": 0.3, "nitrogen": 0.3}, "what": "band alignment of amorphous Si₀.₇Y₀.₃O₁.₁₃N₀.₄₈ on GaN(0001)", "method": "The line-up is the mean of 10 stacks in r²SCAN, and the insulator's edges are the median of 6 vibrating cells in dielectric-dependent PBE0. All were quenched with the learned potential PET-MAD. The channel's edges are HSE06's, with spin–orbit coupling. The code is our DFT code, but for the channel's lattice and spin–orbit shift and the permittivity, which are VASP's. The interfaces are abrupt, with no interlayer. A stack has a gap if r²SCAN gives it over 0.3 eV at its one k-point. The others are averaged in, and the barriers are unsound if they are the majority. The optical permittivity is from r²SCAN in VASP.", "check_against_measurements": {"summary": "Barriers for holes were compared with 18 photoemission values from three groups, mostly of simple oxides on GaN. A change of insulator within one group's values was 0.63 eV off, against 1.03 eV for predicting no change, but among the metal oxides alone it was hardly better than predicting no change. Barriers for electrons failed the same check (1.6 eV off, no better than no change), and oxynitrides, the interface's own dipole and the other properties are unchecked.", "properties": {"barrier for holes": {"bar": "missed, with an error in a change of 0.63 eV, where 0.5 was allowed and predicting no change gives 1.03", "least_change_taken_as_resolved": "0.65 eV"}}, "failed": {"barrier for electrons": "an error in a change of 1.63 eV, against a bar of 0.50 and 1.60 for predicting no change"}}, "known_limit": "Against 12 measured cases on GaN and SiC, ten of this method's conduction edges were within about 0.8 eV, as often high as low. MgO's was about 3 eV too low, and that of an oxide of Al and Ti 1.5 eV too high. So a change in the barrier for electrons between insulators was no better than predicting none.", "caveats": ["By our own rule, a cell is partly crystallised if its cations' strongest Bragg peak is over half a perfect crystal's. Glassy ones have 0.15 to 0.4 of it, and some lie between.", "The hybrid's gaps of these glasses can miss those of real films by about 2 eV either way. Silica's is 9.9 eV against a measured 8.9 (Afanas'ev and Stesmans, 2000), and MgO's barriers on GaN are 2.3 eV for holes and 0.1 for electrons, against a measured 1.2 and 2.8 (Supardan and colleagues, 2019)."], "against_photoemission": "This very pair wasn't compared. In the check's SiO₂ on GaN, the barrier for holes is within 0.1 eV of the median of 2 series of measurements (whose values span 1.2 eV). Nitrogen moves the valence edge, and this design may miss by another amount.", "percent_of_stacks_with_a_gap": 80.0, "channel_gap_ev": 3.154, "values": {"electron_barrier_ev": 2.838, "hole_barrier_ev": 0.261, "insulator_gap_ev": 6.253, "density_g_cm3": 3.37, "optical_permittivity": 3.157}, "standard_errors_of_sampling": {"electron_barrier_ev": 0.167, "hole_barrier_ev": 0.154, "insulator_gap_ev": 0.1, "density_g_cm3": 0.022, "optical_permittivity": 0.013}, "partly_crystallised_but_counted_with_the_rest": {"stacks": "0 of 10", "cells_of_the_glass": "0 of 6"}, "definitions": "The barrier for holes is the channel's valence edge less the insulator's, and that for electrons is the insulator's conduction edge less the channel's. By our own rule, the glass's valence edge passes over one filled level for every 20 anions, which in oxides usually puts it 0.2 to 0.7 eV under the highest, and with nitrogen can put it further. Its conduction edge passes over up to as many empty levels that are spread over fewer than ten atoms.", "run_times": ["r²SCAN and HSE06 on the channel's crystal in our DFT code (4 atoms): 11 s on 16 vCPUs (Intel Xeon).", "melt, quench and vibrations of the glass with PET-MAD, 6 runs (115 atoms): 2,592 to 3,062 s each on 4 vCPUs (AMD EPYC).", "r²SCAN relaxation of the glass in our DFT code, 6 runs (115 atoms): 196 to 542 s each on 16 vCPUs (Intel Xeon).", "levels of the glass in our DFT code, once with HSE06 and twice with dielectric-dependent PBE0, 6 runs (115 atoms): 278 to 469 s each on 16 vCPUs (Intel Xeon).", "melt and quench of the insulator on the channel with PET-MAD, 10 runs (298 atoms): 813 to 1,959 s each on 16 vCPUs (AMD EPYC, Intel Xeon).", "r²SCAN relaxation of the stack in our DFT code, 10 runs (388 atoms): 328 to 979 s each on 16 vCPUs (Intel Xeon)."]}